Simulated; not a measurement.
{"material": "amorphous SiO₂/largely crystalline HfO₂ with an oxide layer of 75% Sc and 25% Bi", "family": "dipole layers between amorphous silica and largely crystalline hafnia", "design": {"dopant": "Bi", "codopant": "Sc", "share": 75}, "added_cations_1e14_per_cm2": {"Bi": 1.81, "Sc": 5.44}, "method": "Learned potentials made this structure. NEP89 quenched the two films, and PET-MAD relaxed them, and then, with every mass set to 25 u, melted the middle of the stack at 5000 K, held it at 3200 K for 4.5 ps, cooled it to 1400 K in 9 ps and then to 100 K, and relaxed it. r²SCAN at 500 eV (PAW, Γ point, dipole correction) then relaxed it for up to 12 steps, towards 0.12 eV/Å. Atoms tagged 0 stayed where the potentials put them, and those tagged 2 moved as one body. The undoped stacks' and crystalline oxides' values were calculated beforehand in the DFT code, with the same PAW files. A threshold shift is the vacuum step of a blank, which is the same stack with a layer of HfO₂, less this stack's.", "check_against_measurements": "This method missed its check: for six elements, differences between mean shifts were 0.32 V off, where 0.25 was allowed and predicting no change gives 0.44. That supports a large change's direction, and not its size. The other quantities are unchecked. No measured shift was compared for Bi. Measured with Sc alone, in other stacks: −0.05 V for a whole film of its oxide, with fixed charge taken out (Adachi et al., ECS Transactions 11(4), 157, 2007).", "limits": "There is no silicon channel, gate metal or fixed charge, and the layer was put at the interface by hand. The potentials have no explicit long-range electrostatics. PET-MAD's energies favour large dipoles more than r²SCAN's do, so it probably exaggerates differences between layers. The slab's free faces can set its gap. The melt's height is fixed by an assumed volume for each oxide, which the added thickness mostly repeats.", "note": "This is one small glass. Its step scatters from glass to glass by 0.6 to 1.2 V, depending on the layer, so only the mean of many is a prediction. A state's shares are as the DFT code divides it among the atoms, and another division would give other shares.", "zero_of_the_shifts": "The blank only adds HfO₂ to HfO₂, which should shift nothing, yet its vacuum step lies 0.26 ± 0.05 V from that of the stack with no layer, for an unknown cause. So the zero of these shifts is unsure by about that much, and those from the blank were mostly more negative than the measured ones.", "threshold_shift_of_all_cells_V": {"mean": -0.292, "standard_error": 0.066, "cells": 126, "mean_from_the_stack_with_no_layer": -0.022}, "r2SCAN": {"vacuum_step_hafnia_less_silica_eV": -1.195, "slab_gap_eV": 4.03, "highest_filled_state_shares": {"O": 0.95, "Si": 0.0, "Hf": 0.05, "Sc": 0.0, "Bi": 0.0}, "lowest_empty_state_shares": {"O": 0.41, "Si": 0.01, "Hf": 0.1, "Sc": 0.1, "Bi": 0.37}, "threshold_shift_V": -0.071, "largest_force_left_eV_per_angstrom": 0.115, "dopants": {"Bi": {"effective_coordination_number": 3.63, "oxygen_bond_angstrom": 2.198, "share_of_its_oxygens_on_Si": 0.86, "share_of_its_oxygens_on_Hf": 0.14}, "Sc": {"effective_coordination_number": 5.16, "oxygen_bond_angstrom": 2.098, "share_of_its_oxygens_on_Si": 0.54, "share_of_its_oxygens_on_Hf": 0.5}}, "Si_O_Si_bridges": 38, "oxygens_on_one_Si": 20, "O_O_bonds": 0}, "structure_from_the_learned_potentials": {"cell_angstrom": [10.5, 10.5, 29.0], "elements": "O O Si O O O O O O Si Si O Si Si Si O O O Si O O O Si O O O Si Si O O Si O O O Si O Si O O Si O O O O O Si O Si O Si Si O O Si Si Si O O O O O Si O O O O Si Si O O O O Hf O O Hf Hf O O Hf O O O Hf O O O O O O O O O Hf O O O Hf Hf O O Hf O Hf O O Hf O Hf O Hf O O O Hf O Hf Hf O O O O O Hf Hf O Hf Hf Hf Hf O O O O O O Hf O O O O Hf O O Sc O O O Bi O O O Sc Sc O O Sc O O O Bi Sc O Sc", "tags": "01111011100000101111101111100001011011100010001001100011011011101101010121122121111122211211222211222111122221212111122222112112111111221122222211111111111111111111", "positions_angstrom": [[4.499, 5.243, 8.071], [2.25, 2.65, 9.412], [6.286, 5.595, 14.829], [6.583, 8.709, 13.936], [2.536, 8.322, 11.857], [5.368, 9.921, 7.901], [7.073, 5.374, 13.454], [8.63, 8.165, 12.528], [8.092, 7.894, 9.984], [0.792, 3.009, 8.722], [7.914, 2.068, 6.447], [8.447, 5.785, 8.581], [2.76, 0.124, 5.707], [0.438, 2.083, 5.937], [7.74, 6.316, 9.924], [2.792, 8.955, 5.294], [0.634, 6.602, 12.785], [0.075, 8.582, 10.976], [7.064, 8.464, 15.455], [0.21, 3.159, 14.938], [8.484, 10.308, 10.8], [0.823, 3.657, 5.552], [3.769, 8.311, 10.83], [6.121, 0.854, 9.896], [10.376, 1.861, 12.569], [8.352, 5.558, 11.194], [3.029, 3.076, 10.763], [3.788, 9.513, 8.095], [1.086, 4.467, 8.003], [6.609, 2.054, 5.442], [2.963, 7.455, 6.124], [3.815, 6.848, 10.148], [4.731, 3.863, 5.817], [7.707, 2.344, 11.187], [4.633, 5.557, 9.649], [4.02, 1.155, 5.289], [3.489, 2.936, 15.779], [8.647, 8.676, 15.917], [4.36, 10.108, 13.728], [8.201, 5.135, 7.124], [9.337, 1.757, 5.694], [6.716, 5.608, 6.555], [1.797, 3.589, 11.785], [8.079, 3.522, 7.152], [2.84, 0.066, 7.326], [6.01, 0.874, 8.317], [6.183, 5.883, 9.934], [5.057, 2.26, 5.975], [9.622, 5.495, 6.354], [0.21, 3.203, 11.661], [7.244, 0.826, 11.068], [3.342, 8.028, 7.602], [1.396, 0.926, 5.247], [5.08, 5.308, 6.542], [0.987, 8.141, 12.289], [9.714, 2.176, 14.075], [7.493, 1.018, 7.638], [3.734, 1.843, 11.524], [4.054, 5.276, 17.896], [1.676, 6.366, 6.141], [4.102, 4.266, 10.488], [5.635, 9.536, 12.925], [10.323, 3.075, 10.053], [4.261, 6.503, 5.744], [3.536, 9.453, 9.7], [5.136, 8.62, 11.67], [0.707, 5.04, 6.491], [8.945, 8.776, 11.07], [0.707, 1.94, 7.519], [2.401, 1.769, 15.95], [5.08, 1.998, 7.588], [6.494, 0.317, 12.416], [9.021, 4.785, 22.214], [3.613, 7.817, 17.615], [5.391, 7.586, 19.634], [3.769, 2.198, 23.32], [7.269, 2.199, 23.322], [10.456, 7.881, 17.701], [5.518, 6.148, 23.695], [2.034, 9.179, 18.2], [1.964, 10.273, 20.041], [5.91, 9.143, 16.322], [9.695, 6.15, 15.013], [8.971, 9.132, 18.519], [0.265, 8.922, 21.938], [9.022, 3.343, 23.744], [3.769, 8.921, 21.935], [7.406, 7.845, 18.123], [8.15, 2.677, 14.019], [3.773, 6.199, 21.736], [8.975, 2.357, 19.926], [10.439, 2.488, 17.825], [7.263, 8.92, 21.937], [9.014, 10.034, 22.221], [7.267, 6.201, 21.736], [9.014, 0.899, 23.694], [1.944, 7.609, 19.507], [0.279, 6.372, 19.556], [5.517, 10.038, 22.224], [7.274, 3.671, 21.928], [2.018, 3.341, 23.737], [0.329, 1.354, 19.685], [7.474, 5.24, 18.07], [3.462, 6.276, 16.21], [9.037, 5.024, 20.128], [0.269, 6.202, 21.735], [5.522, 4.787, 22.213], [5.518, 0.902, 23.7], [0.266, 7.444, 23.324], [9.097, 7.588, 19.899], [3.768, 7.445, 23.324], [1.728, 6.81, 15.452], [9.013, 8.589, 23.749], [5.566, 5.085, 20.048], [8.989, 3.779, 18.476], [5.568, 10.328, 20.079], [7.226, 6.496, 19.678], [0.267, 2.198, 23.318], [2.017, 6.146, 23.691], [3.771, 3.67, 21.926], [2.017, 0.899, 23.691], [0.265, 0.95, 21.735], [9.878, 4.271, 12.579], [7.197, 1.254, 19.627], [7.264, 7.445, 23.325], [5.42, 2.36, 19.558], [0.597, 1.201, 16.415], [2.017, 10.033, 22.219], [5.532, 9.126, 18.29], [3.657, 6.358, 19.574], [3.779, 10.332, 18.172], [9.004, 10.332, 20.13], [2.096, 2.276, 19.514], [7.293, 10.396, 18.172], [3.775, 0.95, 21.737], [2.017, 8.588, 23.747], [3.729, 1.212, 19.676], [10.187, 5.326, 17.859], [7.265, 0.951, 21.738], [0.269, 3.671, 21.924], [5.514, 8.592, 23.753], [2.021, 4.785, 22.213], [9.018, 6.148, 23.693], [5.52, 3.345, 23.739], [8.865, 6.57, 16.817], [9.769, 0.826, 15.002], [2.737, 4.38, 15.595], [0.176, 10.499, 18.159], [2.988, 1.07, 13.337], [4.783, 6.174, 14.769], [1.475, 9.739, 16.266], [7.079, 6.79, 15.644], [0.862, 5.147, 14.501], [7.807, 3.865, 12.289], [6.36, 4.268, 15.769], [1.986, 5.183, 20.079], [9.046, 6.364, 12.977], [0.766, 9.097, 13.569], [7.352, 2.64, 17.816], [4.6, 2.736, 16.958], [6.493, 2.172, 15.673], [0.348, 8.4, 15.323], [4.341, 2.49, 14.426], [5.664, 3.983, 18.271]]}, "structure_after_r2SCAN": {"cell_angstrom": [10.5, 10.5, 29.0], "elements": "O O Si O O O O O O Si Si O Si Si Si O O O Si O O O Si O O O Si Si O O Si O O O Si O Si O O Si O O O O O Si O Si O Si Si O O Si Si Si O O O O O Si O O O O Si Si O O O O Hf O O Hf Hf O O Hf O O O Hf O O O O O O O O O Hf O O O Hf Hf O O Hf O Hf O O Hf O Hf O Hf O O O Hf O Hf Hf O O O O O Hf Hf O Hf Hf Hf Hf O O O O O O Hf O O O O Hf O O Sc O O O Bi O O O Sc Sc O O Sc O O O Bi Sc O Sc", "tags": "01111011100000101111101111100001011011100010001001100011011011101101010121122121111122211211222211222111122221212111122222112112111111221122222211111111111111111111", "positions_angstrom": [[4.499, 5.243, 8.071], [2.246, 2.685, 9.426], [6.156, 5.83, 14.79], [6.503, 8.816, 13.889], [2.488, 8.392, 11.853], [5.368, 9.921, 7.901], [6.967, 5.581, 13.43], [8.552, 8.37, 12.408], [8.114, 8.029, 9.848], [0.792, 3.009, 8.722], [7.914, 2.068, 6.447], [8.447, 5.785, 8.581], [2.76, 0.124, 5.707], [0.438, 2.083, 5.937], [7.716, 6.456, 9.85], [2.792, 8.955, 5.294], [0.509, 6.787, 12.766], [0.054, 8.75, 10.912], [6.92, 8.68, 15.431], [0.058, 3.387, 14.913], [8.475, 10.479, 10.684], [0.823, 3.657, 5.552], [3.718, 8.381, 10.826], [6.074, 0.933, 9.892], [10.285, 2.033, 12.577], [8.278, 5.758, 11.175], [2.996, 3.181, 10.768], [3.788, 9.513, 8.095], [1.086, 4.467, 8.003], [6.609, 2.054, 5.442], [2.963, 7.455, 6.124], [3.771, 6.924, 10.128], [4.731, 3.863, 5.817], [7.638, 2.49, 11.178], [4.608, 5.645, 9.631], [4.02, 1.155, 5.289], [3.334, 3.185, 15.729], [8.488, 8.93, 15.888], [4.326, 10.272, 13.672], [8.201, 5.135, 7.124], [9.337, 1.757, 5.694], [6.716, 5.608, 6.555], [1.741, 3.702, 11.76], [8.079, 3.522, 7.152], [2.84, 0.066, 7.326], [6.01, 0.874, 8.317], [6.149, 6.055, 9.868], [5.057, 2.26, 5.975], [9.622, 5.495, 6.354], [0.144, 3.344, 11.638], [7.222, 0.956, 11.035], [3.342, 8.028, 7.602], [1.396, 0.926, 5.247], [5.08, 5.308, 6.542], [0.92, 8.303, 12.251], [9.574, 2.404, 14.039], [7.493, 1.018, 7.638], [3.711, 1.977, 11.559], [3.877, 5.555, 17.833], [1.676, 6.366, 6.141], [4.077, 4.371, 10.498], [5.584, 9.665, 12.871], [10.299, 3.126, 10.031], [4.261, 6.503, 5.744], [3.487, 9.51, 9.687], [5.085, 8.715, 11.648], [0.707, 5.04, 6.491], [8.924, 8.944, 10.951], [0.707, 1.94, 7.519], [2.23, 2.044, 15.939], [5.08, 1.998, 7.588], [6.507, 0.404, 12.378], [8.824, 5.112, 22.155], [3.47, 8.1, 17.553], [5.197, 7.886, 19.589], [3.572, 2.525, 23.261], [7.072, 2.526, 23.263], [10.258, 8.12, 17.639], [5.322, 6.474, 23.636], [1.882, 9.472, 18.14], [1.788, 10.568, 19.985], [5.752, 9.398, 16.25], [9.548, 6.393, 14.976], [8.788, 9.409, 18.446], [0.068, 9.248, 21.879], [8.825, 3.67, 23.685], [3.572, 9.248, 21.876], [7.207, 8.125, 18.077], [8.02, 2.919, 13.966], [3.576, 6.526, 21.677], [8.782, 2.658, 19.907], [10.214, 2.732, 17.774], [7.067, 9.246, 21.878], [8.817, 10.36, 22.162], [7.07, 6.528, 21.677], [8.818, 1.226, 23.635], [1.765, 7.901, 19.423], [0.095, 6.665, 19.491], [5.32, 10.364, 22.165], [7.077, 3.998, 21.869], [1.821, 3.667, 23.678], [0.136, 1.63, 19.621], [7.294, 5.51, 18.03], [3.317, 6.552, 16.146], [8.85, 5.334, 20.073], [0.073, 6.528, 21.676], [5.325, 5.114, 22.154], [5.321, 1.229, 23.642], [0.069, 7.771, 23.265], [8.912, 7.886, 19.834], [3.571, 7.772, 23.265], [1.567, 7.055, 15.428], [8.816, 8.916, 23.69], [5.373, 5.388, 19.985], [8.8, 4.049, 18.45], [5.378, 10.624, 20.013], [7.035, 6.785, 19.619], [0.071, 2.524, 23.259], [1.82, 6.472, 23.632], [3.575, 3.996, 21.867], [1.821, 1.225, 23.632], [0.068, 1.277, 21.676], [9.793, 4.437, 12.517], [7.01, 1.535, 19.566], [7.067, 7.772, 23.266], [5.236, 2.656, 19.507], [0.421, 1.469, 16.371], [1.82, 10.359, 22.16], [5.344, 9.399, 18.224], [3.476, 6.647, 19.507], [3.603, 10.628, 18.103], [8.81, 10.631, 20.056], [1.904, 2.546, 19.41], [7.104, 10.679, 18.103], [3.578, 1.277, 21.678], [1.82, 8.915, 23.688], [3.546, 1.506, 19.613], [10.019, 5.571, 17.816], [7.068, 1.278, 21.679], [0.073, 3.997, 21.865], [5.318, 8.919, 23.694], [1.824, 5.111, 22.154], [8.821, 6.474, 23.634], [5.323, 3.672, 23.68], [8.72, 6.809, 16.784], [9.588, 1.062, 14.98], [2.616, 4.641, 15.523], [0.01, 10.75, 18.109], [2.914, 1.201, 13.329], [4.658, 6.424, 14.721], [1.302, 10.0, 16.213], [6.933, 7.008, 15.648], [0.719, 5.384, 14.492], [7.698, 4.059, 12.23], [6.212, 4.504, 15.729], [1.799, 5.491, 20.019], [8.917, 6.584, 12.942], [0.696, 9.296, 13.503], [7.177, 2.902, 17.774], [4.446, 2.999, 16.908], [6.337, 2.404, 15.648], [0.194, 8.646, 15.269], [4.183, 2.69, 14.394], [5.483, 4.27, 18.209]]}, "run_times": ["melt and quench of 2 cells with the learned potential PET-MAD, 64 runs (164 atoms): 3,296 to 5,388 s each on 4 vCPUs (AMD EPYC).", "r²SCAN relaxation, 126 runs (164 atoms): 92 to 1,962 s each on 16 vCPUs (AMD EPYC, Intel Xeon).", "HSE06 single point, 4 runs (164 atoms): 405 to 858 s each on 16 vCPUs (AMD EPYC, Intel Xeon)."]}